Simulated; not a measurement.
{"material": "amorphous SiO₂/largely crystalline HfO₂ with an oxide layer of 75% Yb and 25% Be", "family": "dipole layers between amorphous silica and largely crystalline hafnia", "design": {"dopant": "Be", "codopant": "Yb", "share": 75}, "added_cations_1e14_per_cm2": {"Be": 1.81, "Yb": 5.44}, "method": "Learned potentials made this structure. NEP89 quenched the two films, and PET-MAD relaxed them, and then, with every mass set to 25 u, melted the middle of the stack at 5000 K, held it at 3200 K for 4.5 ps, cooled it to 1400 K in 9 ps and then to 100 K, and relaxed it. r²SCAN in VASP at 420 eV (PAW, Γ point, dipole correction) then relaxed it for up to 12 steps, towards 0.12 eV/Å. Atoms tagged 0 stayed where the potentials put them, and those tagged 2 moved as one body. A threshold shift is the vacuum step of a blank, which is the same stack with a layer of HfO₂, less this stack's. The learned potential is poor for open 4f shells, so it melted Lu in place of Yb, and only the DFT relaxation tells the two apart. There Yb is trivalent, with its 4f electrons held in the core, so their levels are left out of the gap. Our DFT code has no PAW file of Eu, Gd or Yb with 4f in the core, so VASP calculated these cells. The undoped ones are our DFT code's.", "check_against_measurements": "This method missed its check: for six elements, differences between mean shifts were 0.32 V off, where 0.25 was allowed and predicting no change gives 0.44. That supports a large change's direction, and not its size. The other quantities are unchecked. No measured shift was compared for Be. No measured shift was compared for Yb.", "limits": "There is no silicon channel, gate metal or fixed charge, and the layer was put at the interface by hand. The potentials have no explicit long-range electrostatics. PET-MAD's energies favour large dipoles more than r²SCAN's do, so it probably exaggerates differences between layers. The slab's free faces can set its gap. The melt's height is fixed by an assumed volume for each oxide, which the added thickness mostly repeats.", "note": "This is one small glass. Its step scatters from glass to glass by 0.6 to 1.2 V, depending on the layer, so only the mean of many is a prediction. A state's shares are of its weight inside VASP's PAW spheres, and another division would give other shares.", "zero_of_the_shifts": "The blank only adds HfO₂ to HfO₂, which should shift nothing, yet its vacuum step lies 0.26 ± 0.05 V from that of the stack with no layer, for an unknown cause. So the zero of these shifts is unsure by about that much, and those from the blank were mostly more negative than the measured ones.", "threshold_shift_of_all_cells_V": {"mean": -0.31, "standard_error": 0.082, "cells": 125, "mean_from_the_stack_with_no_layer": -0.051}, "r2SCAN": {"vacuum_step_hafnia_less_silica_eV": -0.417, "slab_gap_eV": 4.303, "highest_filled_state_shares": {"O": 0.95, "Si": 0.0, "Hf": 0.05, "Be": 0.0, "Yb": 0.0}, "lowest_empty_state_shares": {"O": 0.33, "Si": 0.1, "Hf": 0.17, "Be": 0.0, "Yb": 0.4}, "threshold_shift_V": -1.968, "largest_force_left_eV_per_angstrom": 0.084, "dopants": {"Be": {"effective_coordination_number": 3.34, "oxygen_bond_angstrom": 1.589, "share_of_its_oxygens_on_Si": 0.5, "share_of_its_oxygens_on_Hf": 0.33}, "Yb": {"effective_coordination_number": 5.03, "oxygen_bond_angstrom": 2.18, "share_of_its_oxygens_on_Si": 0.65, "share_of_its_oxygens_on_Hf": 0.35}}, "Si_O_Si_bridges": 41, "oxygens_on_one_Si": 14, "O_O_bonds": 0}, "structure_from_the_learned_potentials": {"cell_angstrom": [10.5, 10.5, 29.0], "elements": "O Si Si Si O O O Si O O O Si Si O Si O Si Si Si O Si O O Si O O O Si Si O O O O O Si O O Si O O Si O O O O Si O O Si O O O O Si O Si O O O Si Si O O Si O O O O O O O O Hf O O Hf O O O O Hf O O Hf Hf O Hf O O O Hf O Hf O O O O O Hf O Hf O O O Hf O O Hf O O Hf Hf O O Hf O O O O Hf Hf O O O O Hf O Hf O O Hf O O O Hf O O O Hf O Hf O O Hf O O O O Be O O O Yb O Yb Yb Yb O O Be O Yb Yb", "tags": "1110001111100100011011100101100111000101100000110010101100000111001000012121221112122112221111122121211122121111212222112211112222121122222211211111111111111111111", "positions_angstrom": [[2.14, 4.34, 12.044], [3.374, 4.914, 11.095], [6.389, 7.41, 9.314], [1.159, 3.825, 6.106], [6.919, 7.622, 6.122], [6.469, 1.469, 6.343], [10.022, 4.308, 10.127], [8.723, 3.578, 10.978], [9.873, 0.256, 13.113], [7.815, 0.51, 11.354], [3.877, 9.667, 11.5], [8.874, 3.632, 6.432], [10.361, 4.846, 8.607], [4.32, 5.336, 19.897], [3.841, 4.795, 5.91], [1.033, 4.197, 7.693], [7.846, 0.888, 7.021], [7.154, 1.178, 10.028], [4.65, 9.885, 10.073], [4.77, 3.497, 5.511], [5.034, 2.299, 14.926], [10.092, 0.867, 10.373], [1.72, 7.929, 12.521], [8.081, 8.376, 7.006], [1.217, 0.791, 8.343], [4.493, 0.856, 14.319], [1.856, 8.238, 7.524], [1.262, 7.409, 14.08], [0.591, 10.415, 9.573], [8.982, 2.022, 6.725], [10.392, 9.069, 8.975], [2.668, 6.17, 10.383], [5.491, 8.538, 9.989], [7.512, 6.735, 13.27], [2.26, 1.358, 7.24], [3.602, 4.779, 7.509], [3.718, 9.927, 8.733], [9.328, 0.959, 11.822], [2.317, 4.683, 5.318], [7.594, 2.781, 10.119], [3.108, 0.133, 14.861], [7.567, 8.204, 8.565], [1.594, 2.268, 6.091], [10.159, 4.002, 5.48], [4.715, 6.122, 5.588], [6.066, 3.047, 6.394], [1.345, 3.959, 15.276], [5.576, 0.738, 10.084], [0.318, 7.854, 7.999], [0.245, 6.421, 8.773], [1.539, 9.883, 10.778], [8.157, 9.908, 6.464], [2.295, 10.12, 13.513], [4.162, 3.597, 8.451], [9.36, 2.586, 12.064], [8.072, 6.469, 11.775], [7.372, 3.883, 5.87], [3.384, 2.216, 8.052], [7.768, 0.681, 8.606], [3.17, 9.232, 7.357], [5.41, 7.195, 6.598], [4.03, 3.882, 10.014], [8.062, 4.768, 11.85], [2.376, 9.414, 12.059], [5.585, 6.609, 8.113], [2.811, 0.039, 6.464], [4.476, 5.187, 12.256], [9.612, 7.793, 6.878], [8.996, 4.578, 7.754], [4.389, 8.449, 6.666], [5.712, 3.369, 7.966], [6.958, 6.559, 10.55], [4.207, 0.045, 23.254], [0.606, 5.945, 13.696], [5.68, 0.046, 21.869], [0.676, 1.693, 18.317], [2.915, 8.802, 23.626], [8.2, 7.044, 21.674], [1.971, 1.09, 15.55], [7.085, 8.795, 20.059], [3.304, 10.336, 19.653], [8.203, 3.545, 21.676], [9.577, 9.014, 19.69], [4.208, 3.545, 23.256], [6.792, 5.298, 22.16], [4.325, 6.575, 17.692], [0.233, 5.56, 17.95], [5.675, 7.046, 21.867], [0.108, 1.795, 23.677], [0.108, 8.796, 23.679], [3.132, 3.53, 19.399], [7.207, 6.692, 17.816], [5.966, 2.045, 18.28], [7.072, 1.84, 20.035], [1.788, 5.127, 19.604], [2.954, 0.046, 21.668], [5.355, 8.794, 23.682], [1.756, 8.707, 20.061], [9.46, 3.545, 23.257], [6.19, 8.033, 15.742], [1.541, 5.3, 22.155], [1.789, 1.912, 20.026], [1.979, 10.457, 18.205], [9.842, 5.597, 16.061], [1.545, 1.797, 22.153], [0.424, 7.048, 21.864], [5.783, 1.718, 16.261], [6.795, 1.795, 22.162], [4.704, 3.664, 18.046], [4.251, 8.682, 19.371], [4.357, 7.367, 15.896], [8.271, 7.201, 19.486], [5.68, 3.546, 21.87], [9.522, 5.5, 19.544], [1.544, 8.798, 22.152], [0.429, 0.047, 21.863], [0.106, 5.297, 23.679], [5.353, 5.297, 23.682], [2.186, 2.914, 17.628], [8.656, 3.55, 19.556], [9.457, 7.046, 23.256], [8.206, 0.039, 21.676], [6.925, 0.182, 17.973], [9.631, 7.447, 17.793], [7.054, 5.406, 20.083], [8.193, 0.013, 19.573], [2.952, 3.548, 21.672], [9.462, 0.043, 23.256], [8.166, 5.298, 23.63], [8.168, 1.798, 23.631], [0.568, 8.904, 18.369], [2.912, 5.302, 23.626], [4.353, 1.535, 19.375], [3.69, 3.138, 15.242], [6.793, 8.796, 22.16], [2.948, 7.055, 21.67], [0.427, 3.548, 21.864], [2.916, 1.798, 23.625], [4.204, 7.048, 23.255], [5.356, 1.795, 23.682], [3.144, 6.988, 19.444], [10.176, 0.09, 17.381], [8.166, 8.795, 23.632], [5.817, 5.309, 18.488], [0.333, 8.337, 14.973], [1.659, 7.156, 17.956], [4.886, 5.696, 14.933], [7.246, 3.668, 18.141], [2.261, 2.797, 15.978], [9.478, 7.047, 11.378], [9.54, 1.626, 19.601], [6.067, 3.044, 13.989], [0.824, 6.051, 11.403], [10.174, 3.54, 18.117], [6.166, 5.034, 13.411], [10.276, 10.344, 15.111], [8.349, 7.364, 15.946], [3.743, 9.399, 15.731], [2.632, 6.936, 14.794], [0.267, 4.991, 15.021], [8.37, 9.515, 15.556], [2.947, 4.808, 14.078], [6.435, 10.098, 15.972]]}, "structure_after_r2SCAN": {"cell_angstrom": [10.5, 10.5, 29.0], "elements": "O Si Si Si O O O Si O O O Si Si O Si O Si Si Si O Si O O Si O O O Si Si O O O O O Si O O Si O O Si O O O O Si O O Si O O O O Si O Si O O O Si Si O O Si O O O O O O O O Hf O O Hf O O O O Hf O O Hf Hf O Hf O O O Hf O Hf O O O O O Hf O Hf O O O Hf O O Hf O O Hf Hf O O Hf O O O O Hf Hf O O O O Hf O Hf O O Hf O O O Hf O O O Hf O Hf O O Hf O O O O Be O O O Yb O Yb Yb Yb O O Be O Yb Yb", "tags": "1110001111100100011011100101100111000101100000110010101100000111001000012121221112122112221111122121211122121111212222112211112222121122222211211111111111111111111", "positions_angstrom": [[2.193, 4.53, 11.907], [3.428, 5.081, 10.962], [6.378, 7.431, 9.317], [1.159, 3.825, 6.106], [6.919, 7.622, 6.122], [6.469, 1.469, 6.343], [10.052, 4.305, 10.113], [8.74, 3.624, 10.962], [9.966, 0.223, 12.91], [7.772, 0.563, 11.343], [3.881, 9.738, 11.466], [8.874, 3.632, 6.432], [10.361, 4.846, 8.607], [4.38, 5.547, 19.517], [3.841, 4.795, 5.91], [1.033, 4.197, 7.693], [7.846, 0.888, 7.021], [7.136, 1.234, 10.003], [4.663, 9.929, 10.051], [4.77, 3.497, 5.511], [5.068, 2.475, 14.577], [9.996, 0.935, 10.244], [1.718, 8.066, 12.362], [8.081, 8.376, 7.006], [1.217, 0.791, 8.343], [4.454, 1.068, 13.97], [1.856, 8.238, 7.524], [1.306, 7.565, 13.931], [0.535, 10.458, 9.534], [8.982, 2.022, 6.725], [10.392, 9.069, 8.975], [2.73, 6.302, 10.189], [5.507, 8.583, 9.982], [7.717, 6.856, 13.241], [2.26, 1.358, 7.24], [3.602, 4.779, 7.509], [3.718, 9.927, 8.733], [9.309, 0.996, 11.728], [2.317, 4.683, 5.318], [7.6, 2.838, 10.097], [3.146, 0.346, 14.664], [7.567, 8.204, 8.565], [1.594, 2.268, 6.091], [10.159, 4.002, 5.48], [4.715, 6.122, 5.588], [6.066, 3.047, 6.394], [1.412, 4.146, 15.04], [5.561, 0.799, 10.035], [0.318, 7.854, 7.999], [0.245, 6.421, 8.773], [1.538, 10.066, 10.72], [8.157, 9.908, 6.464], [2.239, 10.238, 13.424], [4.162, 3.597, 8.451], [9.343, 2.608, 12.045], [8.182, 6.575, 11.711], [7.372, 3.883, 5.87], [3.384, 2.216, 8.052], [7.768, 0.681, 8.606], [3.17, 9.232, 7.357], [5.41, 7.195, 6.598], [4.06, 3.929, 9.999], [8.161, 4.873, 11.802], [2.362, 9.552, 11.972], [5.585, 6.609, 8.113], [2.811, 0.039, 6.464], [4.51, 5.45, 12.106], [9.612, 7.793, 6.878], [8.996, 4.578, 7.754], [4.389, 8.449, 6.666], [5.712, 3.369, 7.966], [6.967, 6.618, 10.58], [4.269, 0.268, 22.848], [0.667, 6.113, 13.51], [5.741, 0.269, 21.464], [0.733, 1.916, 18.007], [2.976, 9.025, 23.221], [8.261, 7.267, 21.269], [2.024, 1.333, 15.326], [7.17, 9.024, 19.646], [3.35, 10.571, 19.263], [8.264, 3.768, 21.27], [9.654, 9.211, 19.359], [4.269, 3.768, 22.851], [6.853, 5.521, 21.755], [4.432, 6.834, 17.384], [0.307, 5.761, 17.665], [5.736, 7.269, 21.461], [0.17, 2.018, 23.272], [0.169, 9.019, 23.274], [3.223, 3.751, 19.047], [7.294, 6.858, 17.416], [6.044, 2.256, 17.913], [7.145, 2.056, 19.644], [1.849, 5.344, 19.266], [3.016, 0.269, 21.263], [5.417, 9.017, 23.277], [1.83, 8.932, 19.682], [9.521, 3.768, 22.852], [6.272, 8.276, 15.383], [1.602, 5.523, 21.75], [1.875, 2.108, 19.658], [2.009, 10.665, 17.832], [9.89, 5.754, 15.794], [1.606, 2.02, 21.748], [0.485, 7.271, 21.459], [5.858, 1.91, 15.886], [6.856, 2.018, 21.757], [4.786, 3.87, 17.698], [4.296, 8.925, 18.99], [4.462, 7.622, 15.621], [8.327, 7.415, 19.106], [5.741, 3.769, 21.464], [9.569, 5.705, 19.207], [1.605, 9.021, 21.747], [0.49, 0.27, 21.458], [0.168, 5.52, 23.274], [5.414, 5.52, 23.277], [2.252, 3.151, 17.334], [8.712, 3.763, 19.186], [9.519, 7.269, 22.851], [8.267, 0.262, 21.271], [7.049, 0.435, 17.598], [9.705, 7.644, 17.472], [7.109, 5.628, 19.692], [8.314, 0.231, 19.184], [3.014, 3.771, 21.267], [9.524, 0.266, 22.85], [8.227, 5.521, 23.225], [8.23, 2.021, 23.226], [0.629, 9.091, 18.042], [2.974, 5.524, 23.22], [4.424, 1.74, 18.982], [3.762, 3.336, 14.968], [6.854, 9.019, 21.754], [3.009, 7.278, 21.265], [0.488, 3.771, 21.459], [2.977, 2.021, 23.22], [4.266, 7.27, 22.849], [5.418, 2.018, 23.277], [3.227, 7.22, 19.088], [10.166, 0.308, 17.137], [8.227, 9.018, 23.227], [5.888, 5.512, 18.112], [0.382, 8.476, 14.844], [1.735, 7.358, 17.622], [4.959, 5.889, 14.748], [7.316, 3.868, 17.761], [2.327, 3.003, 15.72], [9.54, 7.161, 11.207], [9.624, 1.866, 19.285], [6.078, 3.202, 13.594], [0.9, 6.201, 11.256], [10.242, 3.75, 17.789], [6.211, 5.232, 13.237], [10.387, 10.508, 14.921], [8.438, 7.53, 15.586], [3.825, 9.641, 15.524], [2.714, 7.152, 14.59], [0.314, 5.134, 14.788], [8.487, 9.695, 15.252], [3.017, 5.029, 13.903], [6.578, 10.312, 15.638]]}, "run_times": ["melt and quench of 2 cells with the learned potential PET-MAD, 64 runs (163 atoms): 3,358 to 9,322 s each on 4 vCPUs (AMD EPYC).", "r²SCAN relaxation in VASP, 128 runs (163 atoms): 1,114 to 22,033 s each on 16 vCPUs (AMD EPYC, Intel Xeon).", "HSE06 single point in VASP, 4 runs (163 atoms): 1,211 to 2,397 s each on 16 vCPUs (AMD EPYC, Intel Xeon)."]}